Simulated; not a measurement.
{"formula": "Be4B", "space_group": "P4/nmm", "property": "relaxed structure and ground state", "method": {"name": "revPBE+D3", "program": "dft", "in_general": "The crystal is relaxed with density functional theory in a plane-wave PAW code, using revPBE+D3, with spin. That is revPBE, a GGA functional, with the D3(BJ) correction for dispersion forces. DFT starts from a learned potential's guess (PET-MAD or PET-OMat) where that lies near the starting structure, and from the starting structure too where the guess goes far. A few collinear magnetic orders are tried wherever a moment survives, and the relaxation keeps the starting symmetry unless such an order lowers it. All this is at 0 K, for perfectly ordered crystals, without zero-point energy, spin–orbit coupling or a Hubbard U."}, "values": {"volume_Å3_per_atom": 7.23, "density_g_per_cm3": 2.15, "formation_energy_eV_per_atom": 0.003, "band_gap_eV": 0.0, "magnetic_order": "none"}, "structure": {"origin_choice": 2, "cell": {"a": 3.258, "c": 6.808}, "sites": [["Be", "2a", 0.75, 0.25, 0], ["Be", "2c", 0.25, 0.25, 0.4827], ["Be", "4f", 0.75, 0.25, 0.3061], ["B", "2c", 0.25, 0.25, 0.1688]], "relaxed_in": "revPBE+D3", "starting_structure": "a measured one from the Crystallography Open Database", "before_relaxation": {"space_group": "P4/nmm", "origin_choice": 2, "cell": {"a": 3.369, "c": 7.05}, "sites": [["Be", "2a", 0.75, 0.25, 0], ["Be", "2c", 0.25, 0.25, 0.481], ["Be", "4f", 0.75, 0.25, 0.304], ["B", "2c", 0.25, 0.25, 0.169]]}}, "measured": ["Measured at an unlisted temperature: a = 3.369 Å and c = 7.050 Å (Becher and Schäfer, Zeitschrift für anorganische und allgemeine Chemie, 1962; COD 1511458). The relaxed volume is 9.7% smaller. In the measured cell, the relaxed fractional coordinates put every atom within 0.02 Å of its measured place."], "notes_on_the_results": {"notes": ["Relaxed Be₄B: space group P4/nmm, 10 atoms in the primitive cell, 7.23 Å³ per atom, 2.15 g/cm³", "Neighbours: Be1 has 4 B at 1.99 Å and 6 Be (2 at 2.08 and 4 at 2.30 Å) [BeB₄ tetrahedron]. Be2 has 12 Be (4 at 2.02, 4 at 2.17 and 4 at 2.32 Å) and 1 B at 2.14 Å. Be3 has 2 B at 1.88 Å and 9 Be at 2.02 to 2.30 Å. B has 9 Be (4 at 1.88, 4 at 1.99 and 1 at 2.14 Å).", "Formation energy: 0.003 eV per atom, from hcp Be (space group P6_3/mmc) and α-rhombohedral B (space group R-3m).", "Magnetism: no moments survive from a start with parallel spins.", "Band gap (revPBE+D3): none, so it is a metal. The density of states at the Fermi level, averaged over about 0.1 eV, is 0.09 per eV per atom."]}, "run_times": {"this_calculation": ["revPBE+D3 single point, 4 runs (10 atoms): from 4 s (432 k-points, light settings) to 7 s (1,210 k-points) on 4 vCPUs (Intel Xeon), summing to 24 s.", "revPBE+D3 relaxation (10 atoms, 486 k-points, 7 steps): 10 s on 4 vCPUs (Intel Xeon).", "revPBE+D3 relaxation (10 atoms, 1,210 k-points, 6 steps): 4 s on 16 vCPUs (AMD EPYC).", "revPBE+D3 single point with band energies (10 atoms, 576 k-points, bands at 269 k-points): 9 s on 4 vCPUs (Intel Xeon).", "s-dftd3, D3 dispersion energies at several volumes (10 atoms): 2 s on 4 vCPUs (AMD EPYC).", "Together these used 4.1 vCPU-minutes."]}}